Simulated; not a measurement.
{"formula": "Ca4ScSn3", "space_group": "I4/mcm", "property": "relaxed structure and formation energy", "method": {"name": "r²SCAN", "program": "dft", "known_error": "On alloys and other crystals with few anions or none in our tests, it missed measured formation enthalpies by 0.05 eV per atom and volumes by 1.5% on average. Its competing phases and elements may have used any of our builds. Put on one zero, their energies agreed within 0.13 meV per atom in nine of ten, but about one magnetic run in fifty ended in another state."}, "notes": ["A learned potential took the relaxation's first steps, and DFT finished it. No distortion of lower symmetry was looked for, except any that an order of spins or orbitals brings, so the crystal may be unstable against one.", "The values with spin–orbit coupling rest on a further run, with no atom moved. All the others leave it out.", "The hull is built from a list of measured and predicted phases of these elements, in the same method. Most of those were relaxed by a learned potential and then loosely by DFT, which in a few left the potential's cell as it was.", "In our tests the cohesive energies of 22 transition metals missed by 0.4 eV per atom on average, and a compound carries its elements' errors in proportion.", "The states at the Fermi level are averaged over about 0.1 eV.", "A label such as Sn1 counts that element's sites, in the structure's order.", "Our list of phases has no other structure of this formula, so none was compared.", "r²SCAN puts grey tin, the reference for Sn, about 0.1 eV per atom too far below white tin, the metal (against the real difference in Mehl et al., arXiv:2010.07168). So a metal's formation energy can be about 0.1 eV too high for each Sn atom, as our fit to measured intermetallics also finds, with a wide scatter. That changes its energy above the hull only where elemental Sn is a competing phase."], "structure": {"cell": {"a": 12.215, "c": 6.265}, "sites": [["Ca", "16k", 0.0854, 0.2139, 0], ["Sc", "4b", 0, 0.5, 0.25], ["Sn", "4a", 0, 0, 0.25], ["Sn", "8h", 0.1461, 0.6461, 0]], "relaxed_in": "r²SCAN", "before_relaxation": {"source": "a guess, made by putting other elements into another crystal's structure, and relaxing or resizing it with learned potentials", "space_group": "I4/mcm", "cell": {"a": 12.251, "c": 6.198}, "sites": [["Ca", "16k", 0.0856, 0.2146, 0], ["Sc", "4b", 0, 0.5, 0.25], ["Sn", "4a", 0, 0, 0.25], ["Sn", "8h", 0.1475, 0.6475, 0]]}}, "values": {"formation_energy_eV_per_atom": -0.779, "energy_above_hull_meV_per_atom": 0, "cohesive_energy_eV_per_atom": 3.55, "band_gap_eV": 0.0, "states_at_fermi_level_per_eV_per_atom": 0.18, "unenhanced_sommerfeld_coefficient_mJ_per_K2_per_mol_of_atoms": 0.43, "density_g_per_cm3": 3.99, "volume_Å3_per_atom": 29.21, "magnetic_order": "none", "formation_energy_with_spin_orbit_eV_per_atom": -0.781, "band_gap_with_spin_orbit_eV": 0.0, "states_at_fermi_level_with_spin_orbit_per_eV_per_atom": 0.19, "dimensions_of_bonding": 3, "is_polar": false, "nearest_neighbours_Å": {"Sc–Sn": 2.97, "Sn–Sn": 3.13, "Ca–Sn": 3.22}, "neighbours": {"Ca": "6 Sn at 3.22 to 3.65 Å, 7 Ca at 3.47 to 3.98 Å and 2 Sc at 3.97 Å", "Sc": "4 Sn at 2.97 Å, 2 Sc at 3.13 Å and 8 Ca at 3.97 Å", "Sn1": "2 Sn at 3.13 Å and 8 Ca at 3.22 Å", "Sn2": "2 Sc at 2.97 Å (64° apart) and 8 Ca (2 at 3.30, 2 at 3.38 and 4 at 3.65 Å)"}, "lowest_mixture_of_other_formulas": [{"formula": "Ca2Sn", "space_group": "Pnma", "share_of_atoms": 0.625, "formation_energy_eV_per_atom": -0.766, "structure_is_from": "the Materials Project"}, {"formula": "Ca2Sc3Sn4", "space_group": "P2_1/c", "share_of_atoms": 0.375, "formation_energy_eV_per_atom": -0.774, "structure_is_from": "Alexandria"}], "energy_above_that_mixture_meV_per_atom": -10}, "notes_on_the_results": {"notes": ["The formation energy is relative to fcc Ca, hcp Sc (ferromagnetic in r²SCAN, unlike the real metal; the moments lower that metal by about 40 meV per Sc atom) and grey Sn.", "The relaxed crystal is itself among the listed phases, one built by analogy with a form of Ca₄MgSn₃.", "No lower state came from starting with parallel or opposed spins.", "It has no gap, as the valence and conduction bands overlap, by at least 0.49 eV.", "With spin–orbit coupling it has no gap, as the valence and conduction bands overlap by at least 0.59 eV. Without it there is none, as they overlap by at least 0.49 eV. The two overlaps come from different k-points, so a change in them needn't all be the coupling's."]}, "run_times": {"relaxation_and_ground_state": ["The learned potential PET-MAD, first guess at the structure, which DFT may not use (16 atoms): 7 s on 4 vCPUs (AMD EPYC).", "r²SCAN single point, 8 runs (16 atoms): from 14 s (81 k-points, light settings) to 57 s (24 k-points, spin-polarised) on 4 vCPUs (AMD EPYC), summing to 4.5 min.", "r²SCAN single point, 3 runs (32 atoms, 48 k-points, spin-polarised, light settings): 22 to 28 s each on 16 vCPUs (AMD EPYC), summing to 73 s.", "r²SCAN relaxation, 2 runs (16 atoms): 13 s (81 k-points, 6 steps) and 17 s (180 k-points, 4 steps) on 16 vCPUs (AMD EPYC).", "r²SCAN single point with band energies, 3 runs (16 atoms, 160 k-points): from 13 s (bands at 10 k-points) to 34 s (bands at 195 k-points) on 16 vCPUs, summing to 75 s.", "r²SCAN single point with density of states (16 atoms, 45 k-points, 360-point k-mesh for the density of states): 16 s on 16 vCPUs (AMD EPYC).", "r²SCAN+SOC single point with density of states (16 atoms, 45 k-points, 360-point k-mesh for the density of states): 3.3 min on 16 vCPUs (AMD EPYC).", "r²SCAN+SOC single point with band energies (16 atoms, 45 k-points, bands at 11 k-points): 22 s on 16 vCPUs (AMD EPYC).", "Together these used 2.1 vCPU-hours."]}}